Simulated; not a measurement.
{"formula": "Nb5Te4", "space_group": "I4/m", "property": "surface energy and work function", "of": {"face": "(3 1 0)", "termination": "Te, with Nb at 0.37 Å, Te at 1.05 Å and Nb at 2.05 Å beneath it as cut"}, "method": {"name": "r²SCAN on a slab", "program": "dft", "known_error": "In our r²SCAN tests, work functions were 0.2 eV too low on average and up to 0.7 (37 faces of 16 crystals), and five elements' mean surface energies within 21% of measurement; compounds' are untested."}, "notes": ["The surface stress is rough: in our test on one face of a metal, it went from 0.8 to 1.9 N/m with the mesh and the thickness.", "The cut isn't flat, but goes round some atoms.", "The cut breaks 9.9 Nb–Nb (3.56 Å) and 9.9 Nb–Te (2.79 Å) bonds per nm², for the two new faces together.", "The slab is bare and stoichiometric. A learned potential (PET-OMat) chose its cut and starting positions, from which r²SCAN relaxed it. A reconstruction may have been missed, and no other thickness was tried.", "The values leave out spin–orbit coupling.", "The remaining notes are on the crystal's structure and ground state.", "A real form can lie above another if it is made at high pressure or temperature. DFT can also misrank two forms, as r²SCAN puts rutile above anatase, and hcp Co above bcc."], "caution": "Some of these results are doubtful; see the notes after them.", "structure": {"cell": {"a": 10.377, "c": 3.709}, "sites": [["Nb", "2a", 0, 0, 0], ["Nb", "8h", 0.3131, 0.382, 0], ["Te", "8h", 0.0624, 0.2844, 0]], "relaxed_in": "r²SCAN", "starting_structure": "a measured one from the Crystallography Open Database", "slab": {"atoms": 36, "thickness_A": 13.1, "surface_cell": {"a": 3.71, "b": 16.51, "gamma": 83.6}}}, "values": {"surface_energy_J_per_m2": 0.38, "work_function_eV": 3.99, "tensile_surface_stress_averaged_over_directions_N_per_m": 0.4, "outer_atoms_move_out_from_slab_middle_A": {"Te": 0.4}}, "ground_state": {"method": "r²SCAN", "program": "dft", "energy_above_hull_meV_per_atom": 17, "magnetic_order": "none"}, "notes_on_the_results": {"notes": ["Relaxing forms new Nb–Nb bonds of 2.47 Å in place of severed ones.", "The atoms of so soft a crystal can stay where the learned potential left them, with forces under the limit, so the outer atoms' moves are unsure.", "The remaining notes are on the crystal's structure and ground state.", "The crystal lies 17 meV per atom above another structure of this formula, one from the Materials Project in space group I4/m too, with much the same sites but 8% larger in volume."]}, "run_times": {"this_property": ["The learned potential PET-OMat, first guess at the structure, which DFT may not use (9 atoms): 13 s on 4 vCPUs (AMD EPYC).", "The learned potential PET-OMat, screening and relaxations of candidate slabs, 3 runs (at most 112 atoms): from 58 s (1 face) to 4.0 min (14 faces) on 16 vCPUs, summing to 6.2 min.", "r²SCAN relaxation in a fixed cell, 3 runs (cell with vacuum): from 1.7 min (18 atoms, 50 k-points, 9 steps) to 33 min (54 atoms, 25 k-points, 16 steps) on 16 vCPUs (AMD EPYC), summing to 55 min.", "r²SCAN single point, 6 runs: from 19 s (9 atoms, 1,080 k-points) to 5.0 min (54 atoms, 64 k-points, cell with vacuum) on 16 vCPUs (AMD EPYC), summing to 14 min.", "Together these used 20 vCPU-hours.", "These runs were for 3 cuts of its faces together."]}}